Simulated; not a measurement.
{"formula": "V3Au", "space_group": "Cmmm", "property": "electric field gradients and quadrupole couplings", "method": {"name": "r²SCAN", "program": "dft", "known_error": "These runs use the DFT code's usual PAW data, as the ground state did."}, "notes": ["The gradients are for atoms at rest. Vzz is the tensor's principal value of largest size. A coupling is the size of eQVzz/h, for the isotope's tabulated quadrupole moment Q (Stone, IAEA, INDC(NDS)-0833, 2021). A site's number counts its element's sites in the structure's order.", "Spin–orbit coupling is left out, which can move the gradients at and beside Au. In our tests it moved some heavy elements' by next to nothing, and Bi's in Bi₂Se₃ by over half.", "The gradients are those of the magnetic state, whose order, uneven filling of the orbitals or slight distortion can give a site a gradient or an asymmetry that the structure's symmetry forbids. Where it makes a site's atoms differ, the largest is given. An NQR line leaves out the hyperfine field of that order, which would split it.", "The remaining notes are on the crystal's structure and ground state.", "r²SCAN can give a metal moments that are too large, or that the real one lacks, and can choose the wrong order."], "caution": "Some of these results are doubtful; see the notes after them.", "structure": {"cell": {"a": 3.197, "b": 4.293, "c": 8.499}, "sites": [["V", "2a", 0, 0, 0], ["V", "4l", 0, 0.5, 0.234], ["Au", "2d", 0, 0, 0.5]], "relaxed_in": "r²SCAN", "starting_structure": "a guess, made by putting other elements into another crystal's structure, and relaxing or resizing it with learned potentials"}, "values": {"sites": {"V1": {"Vzz_1e21_V_per_m2": 1.19, "asymmetry": 0.79, "isotope": "51V", "quadrupole_coupling_size_MHz": 1.49, "highest_NQR_line_MHz": 0.299}, "V2": {"Vzz_1e21_V_per_m2": -1.86, "asymmetry": 0.18, "isotope": "51V", "quadrupole_coupling_size_MHz": 2.34, "highest_NQR_line_MHz": 0.5}, "Au": {"Vzz_1e21_V_per_m2": 11.6, "asymmetry": 0.05, "Vzz_axis": "at 60° to its shortest bond (to Au)", "isotope": "197Au", "quadrupole_coupling_size_MHz": 154, "highest_NQR_line_MHz": 77.0}}}, "ground_state": {"method": "r²SCAN", "program": "dft", "energy_above_hull_meV_per_atom": 108, "magnetic_order": "antiferromagnetic"}, "notes_on_the_results": {"notes": ["By Löwdin's projections in the DFT code, Au's d orbitals hold 9.61 electrons, and dxy + dx²−y² − (dxz + dyz)/2 − dz² is −0.03, with z along the axis of Vzz. These counts move charge from anions to cations, so they compare only between sites with like neighbours, and to about 0.03 electron. A positive imbalance makes Vzz more positive, but uneven p orbitals, which aren't counted, often outweigh it.", "The gradient at Au is less sure than the known error says. Those of linear gold(I) were 11 to 38% too small, and those of square-planar gold(III) up to 1.9 mm/s off, most of all where the measured one is near zero.", "At V1 and V2, a coarser mesh of k-points may change the gradient by up to a quarter, or by 0.04 × 10²¹ V/m² where it is small.", "The remaining notes are on the crystal's structure and ground state.", "The crystal lies 108 meV per atom above another structure of this formula, one from the Materials Project in space group Pm-3n.", "In its magnetic order, a distortion strains the crystal by up to 0.5%, which is averaged out in the structure that is given."]}, "run_times": {"this_property": ["r²SCAN single point with electric field gradients (8 atoms, 3,300 k-points, spin-polarised): 2.1 min on 16 vCPUs (Intel Xeon).", "r²SCAN single point with electric field gradients on a coarser k-mesh as a check (8 atoms, 1,680 k-points, spin-polarised): 84 s on 16 vCPUs (Intel Xeon).", "r²SCAN single point (8 atoms, 1,936 k-points, spin-polarised): 2.2 min on 16 vCPUs (Intel Xeon).", "Together these used 91 vCPU-minutes."]}}